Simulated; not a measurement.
{"material": "Fm-3m Co(100) on Fm-3m Co₂FeGa(100)", "family": "joints between two conductors", "design": {"substrate": "Co2FeGa", "film": "Co Fm-3m", "fit": 1}, "method": "One abrupt interface between two stoichiometric slabs in vacuum, at 0 K, with the film strained to the substrate. Indices are on the axes of each space group's standard setting. Each crystal was relaxed beforehand in r²SCAN+rVV10 in VASP. The learned potential PET-MAD ranked its faces and endings, and with D3 chose the arrangement, and but for magnetic metals and some other magnets set the film's thinning and inner displacements and each slab's far face, which DFT holds as they are. r²SCAN+rVV10 in our DFT code (PAW, 480 eV, dipole correction) relaxed up to 6 Å on each side of the interface, and the same atoms of each slab alone, for up to three pairs of endings. The values are those of the pair with the highest work of separation less the cost of its two cuts, which is the potential's less what the bare slabs gain in DFT.", "check_against_measurements": {"summary": "The works were compared with published values for 30 pairs. The 6 pairs of solid elements, whose values rest on estimated surface energies, were 0.27 J/m² off (root mean square), but the 24 of a metal on a carbide, nitride or boride, mostly measured as liquid drops and then raised by 28% (the median by which the solid metals' calculated surface energies exceed their liquids' measured surface tensions), were 1.3 J/m² too high on average, and their differences hardly beat predicting none (1.15 against 1.26 J/m²). The work functions of 41 faces, nearly all of elements, were 0.31 eV off, and 0.11 eV too low on average. Works between other compounds, and the distance, are unchecked. About a fifth of the library was added after this comparison: most of its magnets, ordered alloys and semimetals, every crystal of over 24 atoms, and those with Pr, Nd or a noble gas.", "properties": {"work of separation": {"bar": "missed, with an error in a change of 1.18 J/m², against a bar of 0.45 and 1.44 for predicting no change", "least_change_taken_as_resolved": "1.45 J/m²"}, "contact potential": {"bar": "missed, with an error in a change of 0.41 eV, against a bar of 0.30 and 0.82 for predicting no change", "least_change_taken_as_resolved": "0.45 eV"}}}, "warnings": ["r²SCAN often makes a magnetic metal's moments too large, as it may Co₂FeGa's.", "Only one relative direction of the two magnets' spins was tried, with their net moments parallel.", "Nothing tests how far the two crystals would react in time, or whether this interface could be grown. Other faces, endings or oxygen contents can give very different values."], "substrate": {"formula": "Co2FeGa", "space_group": "Fm-3m", "lattice_lengths_A": [5.653, 5.653, 5.653], "face": "(100)", "cells_in_the_ending": 1, "outer_planes_before_relaxing": "Co₂, FeGa at 1.4 Å, Co₂ at 2.8 Å", "on_the_relaxed_bare_face": "each element's outermost atom lies at a depth of 0.0 Å for Co, 1.5 Å for Ga and 1.6 Å for Fe", "bare_work_function_eV": 4.23}, "film": {"formula": "Co", "space_group": "Fm-3m", "lattice_lengths_A": [3.502, 3.502, 3.502], "face": "(100)", "cells_in_the_ending": 1, "outer_planes_before_relaxing": "Co, Co at 1.8 Å", "note": "The lattice lengths are the unstrained crystal's, and the bare levels the strained film's.", "bare_work_function_eV": 4.43}, "fit": "5 cells of Co(100) on 2 of Co₂FeGa(100), with [031] along [001], in 32.0 Å² and 75 atoms; the film is strained by +2.1% and +2.1% in the plane and −2.3% along its normal", "values": {"work_of_separation_J_per_m2": 4.29, "shortest_distance_across_A": 2.21, "contact_potential_eV": 0.2}, "standard_errors": {}, "definitions": {"work_of_separation_J_per_m2": "The energy to part the interface into two relaxed slabs, with the film still strained.", "shortest_distance_across_A": "The shortest distance between an atom of the substrate and one of the film.", "contact_potential_eV": "The film's work function less the substrate's, on the bare faces that join."}, "search": ["the learned potential PET-MAD, with D3's dispersion, relaxed 32 placings of 2 pairs of endings, and has a work of separation of 4.04 J/m² for this one", "Co₂FeGa ends, before relaxing and in one cell of its face, in Co₂, FeGa at 1.4 Å, Co₂ at 2.8 Å", "the potential has no spin, and was given Ni in place of Co and Cr in place of Fe", "in the search, magnetic Co₂FeGa kept its bulk's structure throughout", "in the search, ferromagnetic Co kept its bulk's structure throughout"], "other_endings": ["in the same DFT with Co₂FeGa ending in FeGa, Co₂ at 1.4 Å, FeGa at 2.8 Å, which ranks 0.87 J/m² behind: contact potential +0.45 eV and work of separation 3.40 J/m², with a bare work function of 3.98 eV for Co₂FeGa and Co–Fe nearest across (its joined cell's furthest atom, of Co, moved 0.31 Å)"], "bonding": "shortest distance across 2.21 Å (Co–Co, the film's atom first); contacts within 1.17 times their covalent radii and 0.7 Å of both atoms' shortest: Co–Co 37.6 per nm² at 2.21–2.59 Å", "magnetism": ["bulk Co₂FeGa is ferromagnetic, with 1.2 µB on Co and 2.9 µB on Fe and 5.1 µB for each formula unit, which came lowest from 10 collinear starts in VASP's r²SCAN before it was relaxed, by 144 meV for each magnetic atom; longer and non-collinear orders weren't tried, and the real crystal's may differ", "in our DFT code's spheres, which differ from VASP's, its magnetic atoms nearest the interface have 1.8 to 1.9 µB on Co, against 1.9 µB on Co at the bare face; inside the slab they have 2.9 µB on Fe and 1.3 µB on Co", "with spins started as in the bulk, the joined cell has 121.1 µB, and its parts 123.0"], "moments_of_the_structures_atoms_bohr_magnetons": [3.21, -0.08, 1.54, 1.54, 2.95, -0.06, 1.36, 1.36, 2.94, -0.06, 1.32, 1.32, 2.94, -0.06, 1.33, 1.33, 2.96, -0.06, 1.85, 1.8, 3.21, -0.08, 1.54, 1.54, 2.95, -0.05, 1.36, 1.36, 2.94, -0.06, 1.32, 1.32, 2.94, -0.06, 1.34, 1.34, 3.01, -0.06, 1.81, 1.87, 2.06, 1.93, 1.97, 1.95, 1.97, 1.93, 2.01, 2.06, 1.93, 1.97, 1.96, 1.97, 1.94, 1.99, 2.06, 1.93, 1.97, 1.96, 1.96, 1.94, 2.02, 2.06, 1.93, 1.97, 1.96, 1.96, 1.94, 2.0, 2.06, 1.93, 1.96, 1.96, 1.96, 1.94, 2.11], "structure": {"cell_A": [[3.997, 3.997, 0.0], [-3.997, 3.997, 0.0], [0.0, 0.0, 38.4]], "symbols": "Fe Ga Co Co Fe Ga Co Co Fe Ga Co Co Fe Ga Co Co Fe Ga Co Co Fe Ga Co Co Fe Ga Co Co Fe Ga Co Co Fe Ga Co Co Fe Ga Co Co Co Co Co Co Co Co Co Co Co Co Co Co Co Co Co Co Co Co Co Co Co Co Co Co Co Co Co Co Co Co Co Co Co Co Co", "substrate_atoms": 40, "positions_from_the_learned_potential_A": [[2.0, 2.0, 6.71], [-0.0, 4.0, 6.71], [2.0, 4.0, 8.12], [0.0, 2.0, 8.12], [0.0, 0.0, 9.53], [2.0, 2.0, 9.53], [0.0, 2.0, 10.95], [-2.0, 4.0, 10.95], [2.0, 2.0, 12.36], [-0.0, 4.0, 12.36], [-2.0, 4.0, 13.77], [-0.0, 2.0, 13.77], [0.0, 0.0, 15.19], [2.0, 2.0, 15.19], [-0.0, 6.0, 16.6], [-2.0, 4.0, 16.6], [2.0, 2.0, 18.01], [0.0, 0.0, 18.01], [-2.0, 4.0, 19.43], [0.0, 2.0, 19.43], [-2.0, 2.0, 6.71], [-0.0, 7.99, 6.71], [-2.0, 4.0, 8.12], [-0.0, 6.0, 8.12], [0.0, 4.0, 9.53], [-2.0, 2.0, 9.53], [-0.0, 6.0, 10.95], [2.0, 4.0, 10.95], [2.0, 6.0, 12.36], [4.0, 4.0, 12.36], [2.0, 4.0, 13.77], [0.0, 6.0, 13.77], [0.0, 4.0, 15.19], [2.0, 6.0, 15.19], [-0.0, 2.0, 16.6], [2.0, 4.0, 16.6], [-2.0, 2.0, 18.01], [0.0, 4.0, 18.01], [2.0, 4.0, 19.43], [-0.0, 6.0, 19.43], [-2.78, 3.49, 31.69], [2.01, 5.89, 29.98], [-2.78, 3.49, 28.27], [2.01, 5.89, 26.56], [-2.78, 3.49, 24.85], [2.01, 5.89, 23.14], [-2.78, 3.49, 21.43], [-0.39, 2.69, 31.69], [0.41, 1.09, 29.98], [-0.39, 2.69, 28.27], [0.41, 1.09, 26.56], [-0.39, 2.69, 24.85], [0.41, 1.09, 23.14], [-0.39, 2.69, 21.43], [0.41, 5.09, 31.69], [1.21, 3.49, 29.98], [0.41, 5.09, 28.27], [1.21, 3.49, 26.56], [0.41, 5.09, 24.85], [1.21, 3.49, 23.14], [0.41, 5.09, 21.43], [2.81, 4.29, 31.69], [-0.39, 6.69, 29.98], [2.81, 4.29, 28.27], [-0.39, 6.69, 26.56], [2.81, 4.29, 24.85], [-0.39, 6.69, 23.14], [2.81, 4.29, 21.43], [-1.98, 5.89, 31.69], [-1.18, 4.29, 29.98], [-1.98, 5.89, 28.27], [-1.18, 4.29, 26.56], [-1.98, 5.89, 24.85], [-1.18, 4.29, 23.14], [-1.98, 5.89, 21.43]], "relaxed_positions_A": [[2.0, 2.0, 6.71], [0.0, 4.0, 6.71], [2.0, 4.0, 8.12], [0.0, 2.0, 8.12], [0.0, 0.0, 9.53], [2.0, 2.0, 9.53], [0.0, 2.0, 10.95], [-2.0, 4.0, 10.95], [2.0, 2.0, 12.36], [0.0, 4.0, 12.36], [-2.0, 4.0, 13.77], [0.0, 2.0, 13.77], [-0.0, -0.0, 15.17], [2.0, 2.0, 15.18], [0.0, 6.01, 16.6], [-1.98, 3.99, 16.6], [1.99, 1.99, 18.04], [0.01, -0.01, 17.93], [-1.72, 4.02, 19.55], [0.02, 1.77, 19.49], [-2.0, 2.0, 6.71], [0.0, 7.99, 6.71], [-2.0, 4.0, 8.12], [0.0, 6.0, 8.12], [0.0, 4.0, 9.53], [-2.0, 2.0, 9.53], [0.0, 6.0, 10.95], [2.0, 4.0, 10.95], [2.0, 6.0, 12.36], [4.0, 4.0, 12.36], [2.0, 4.0, 13.77], [0.0, 6.0, 13.77], [-0.0, 4.0, 15.17], [2.0, 5.99, 15.18], [-0.0, 1.98, 16.6], [1.98, 4.0, 16.6], [-2.0, 2.0, 18.06], [0.0, 4.0, 17.94], [1.79, 3.96, 19.49], [-0.04, 6.27, 19.56], [-2.79, 3.51, 31.53], [2.01, 5.91, 29.82], [-2.79, 3.51, 28.1], [2.01, 5.91, 26.39], [-2.79, 3.51, 24.69], [2.0, 5.9, 22.99], [-2.87, 3.46, 21.37], [-0.39, 2.71, 31.53], [0.41, 1.12, 29.82], [-0.39, 2.71, 28.1], [0.41, 1.12, 26.39], [-0.39, 2.72, 24.69], [0.45, 1.15, 23.01], [-0.45, 2.81, 21.38], [0.41, 5.11, 31.53], [1.21, 3.51, 29.82], [0.41, 5.11, 28.1], [1.21, 3.51, 26.39], [0.42, 5.11, 24.7], [1.24, 3.49, 23.01], [0.46, 4.99, 21.32], [2.81, 4.31, 31.53], [-0.39, 6.71, 29.82], [2.81, 4.31, 28.1], [-0.39, 6.71, 26.39], [2.82, 4.32, 24.69], [-0.42, 6.68, 23.01], [2.94, 4.36, 21.34], [-1.99, 5.91, 31.53], [-1.19, 4.31, 29.82], [-1.99, 5.91, 28.1], [-1.19, 4.31, 26.39], [-1.99, 5.91, 24.72], [-1.22, 4.36, 23.01], [-2.01, 5.95, 21.12]], "largest_force_eV_per_A": 0.046}, "run_times": ["structure search with the learned potential PET-MAD and D3 (75 atoms): 98 s on 16 vCPUs (AMD EPYC).", "r²SCAN+rVV10 relaxation of a slab in our DFT code, 5 runs (35 to 75 atoms): 129 to 3,082 s each on 16 vCPUs (AMD EPYC, Intel Xeon).", "r²SCAN+rVV10 single point of a slab in our DFT code, 5 runs (35 to 75 atoms): 70 to 1,109 s each on 16 vCPUs (AMD EPYC, Intel Xeon)."]}